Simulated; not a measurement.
{"formula": "Bi14Mo5O36", "space_group": "C2", "property": "point defect", "of": {"defect": "Nb on Mo's site", "site": ["Mo", "4c", 0.1611, 0.5157, 0.9007]}, "method": {"name": "HSE06 supercell at one k-point, with the atoms held where r²SCAN left them after a search in PBEsol, and corrected for its size", "program": "VASP 6.6.1, with our DFT code for the band gap and the permittivities, and pydefect 0.10.1 for the correction", "known_error": "Only two deep acceptors' levels were checked, which were 0.06 and 0.13 eV deeper than measured."}, "notes": ["Charges from +1 to −1 were calculated, in a supercell of 110 atoms whose images lie 10.4 Å apart. There, at one mean-value k-point, away from Γ, VASP relaxed nine defect structures with PBEsol, and then, with r²SCAN, the best at each charge that the defect held. A relaxation stops, often at its first step in the second functional, once it is predicted to gain under 4 meV more in the first or 8 meV in the second, and that gain is counted. One that runs out of steps may have up to 50 meV left. The size correction (after Kumagai and Oba) uses a static permittivity of 28 to 43 by axis. Of three sites it is on the one that is lowest at a charge of −1, by 0.29 and 0.31 eV in PBEsol. Its other charges were started only there, and on another site its levels may differ.", "Where Nb has a partly filled d or f shell, its levels are less sure, since its structures and spins are r²SCAN's, and a hybrid too can misplace such a shell.", "This Nb has no valence electron left to give once the defect's charge is −1, so at +1 the further holes are on the host's atoms, some of which may have formed a new bond. Only the nearest neighbours are listed, so longer bonds may be left out.", "In such a compound of Bi and Mo, HSE06's gap may be too wide as well as too narrow, and the levels' depths err with it."], "caution": "Some of these results are doubtful; see the notes after them.", "values": {"host_band_gap_eV": 3.64, "stable_charges": null, "transition_levels": [{"charges": "+1/-1", "above_valence_band_eV": null, "below_conduction_band_eV": null}]}, "structure": {"cell": {"a": 34.482, "b": 5.665, "c": 8.664, "beta": 99.48}, "sites": [["Bi", "4c", 0.0263, 0, 0.327], ["Bi", "4c", 0.0518, 0.5, 0.6067], ["Bi", "4c", 0.1049, 0.4772, 0.2676], ["Bi", "4c", 0.1301, 0.9735, 0.557], ["Bi", "4c", 0.1805, 0.0077, 0.2252], ["Bi", "4c", 0.2101, 0.5616, 0.5322], ["Bi", "4c", 0.2414, 0.0032, 0.8111], ["Mo", "2a", 0, 0.4906, 0], ["Mo", "4c", 0.0813, 0.9862, 0.94], ["Mo", "4c", 0.1611, 0.5157, 0.9007], ["O", "2b", 0, 0.2136, 0.5], ["O", "2b", 0, 0.7106, 0.5], ["O", "4c", 0.0137, 0.3199, 0.8451], ["O", "4c", 0.0393, 0.6707, 0.0896], ["O", "4c", 0.0451, 0.8552, 0.7942], ["O", "4c", 0.0683, 0.1389, 0.1049], ["O", "4c", 0.0733, 0.2666, 0.4287], ["O", "4c", 0.0764, 0.7555, 0.4466], ["O", "4c", 0.1052, 0.1895, 0.8351], ["O", "4c", 0.1181, 0.7768, 0.0165], ["O", "4c", 0.1282, 0.6139, 0.7291], ["O", "4c", 0.1497, 0.2128, 0.3777], ["O", "4c", 0.1525, 0.7272, 0.3924], ["O", "4c", 0.1559, 0.3711, 0.0839], ["O", "4c", 0.1918, 0.3157, 0.819], ["O", "4c", 0.195, 0.7467, 0.9577], ["O", "4c", 0.198, 0.9095, 0.6251], ["O", "4c", 0.2317, 0.7313, 0.3422], ["O", "4c", 0.2329, 0.2142, 0.3064]], "relaxed_in": "r²SCAN", "starting_structure": "a calculated one from the Materials Project"}, "ground_state": {"method": "r²SCAN", "program": "our DFT code", "energy_above_hull_meV_per_atom": 1, "magnetic_order": "none"}, "notes_on_the_results": {"notes": ["VASP then ran HSE06 on four of the defect's structures and on the perfect cell, with the atoms held. Those are the states that were stable in r²SCAN or might become so, and the hybrid hasn't tested any other charge. The valence-band top is the perfect cell's highest level, moved by r²SCAN's step from its k-point to the true top, and the gap of 3.6 eV is HSE06's by our DFT code. These values leave out spin–orbit coupling, which narrows the ground state's gap by 0.10 eV.", "The study in r²SCAN has these doubts. At a charge of +1, but for the move of the valence-band top to HSE06's, holes are bound hardly more deeply than in the perfect crystal, if at all, and may lie on the host. So that charge isn't counted. Whether a charge more positive than −1 is stable isn't known, since that turns on an energy that this method can't give. The hybrid ran only on its structures, so a level beside a charge of +1 isn't settled here either.", "As the Fermi level rises through the gap, the defect's charge seems to go from +1 to −1. (+1/−1) isn't settled, and came out 0.80 eV above the valence-band top and 2.84 eV below the conduction-band bottom. It takes more than one electron at once (negative U), and there the charge 0 lies 0.16 eV higher.", "Counting from the valence-band top, the study from r²SCAN's energies, in the same gap, has (+1/−1) at 0.90 eV. Not all of that study's levels are settled.", "At a charge of −1, it has 4 O at 1.88 to 1.95 Å, where Mo had 4 O at 1.77 to 1.82 Å. At a charge of +1, it has 5 O at 1.88 to 2.25 Å, where Mo had 5 O at 1.77 to 2.43 Å, and 2 O atoms have moved 0.8 Å off their sites.", "At a charge of +1, HSE06 leaves a force of 0.8 eV/Å, net of any in the perfect cell, on an atom, so that state might gain up to some tenths of an eV by relaxing.", "The remaining notes are on the crystal's structure and ground state.", "Without spin–orbit coupling, a wide gap in r²SCAN of an oxide of Bi is typically within about 10% of the measured edge of absorption."]}, "run_times": {"this_property": ["Our DFT code, r²SCAN single point (55 atoms, 60 k-points): 52 s on 16 vCPUs (AMD EPYC).", "Our DFT code, HSE06 single point with band energies (55 atoms, 15 k-points, bands at 6 k-points): 11 min on 32 vCPUs (AMD EPYC).", "Our DFT code, r²SCAN single point with band energies (55 atoms, 25 k-points, bands at 4 k-points): 28 s on 16 vCPUs (AMD EPYC).", "Our DFT code, r²SCAN DFPT Γ-point phonons, permittivity and Born charges with their ground state (55 atoms, 25 k-points, further k-points of its own for the field's response): 16 min on 16 vCPUs (AMD EPYC).", "pydefect, finite-size charge corrections, 20 runs: 2 to 6 s each on 4 vCPUs, summing to 67 s.", "Its runs, timed or not, include those on the perfect crystal, and the semilocal search for the defect's structures."]}}